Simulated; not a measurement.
{"formula": "Mg2SeS", "space_group": "P-4m2", "property": "band gap under pressure", "method": {"name": "r²SCAN, from cells of slightly less and more volume with the shape and atoms relaxed, at 0 K", "program": "dft", "known_error": "In our tests of r²SCAN on nine mostly stiff crystals without moments, the gap's dE/d ln V was on average 1.0 eV from the measured one and its dE/dP 7 meV per GPa, though a soft crystal's error per GPa can be many times that."}, "notes": ["The remaining notes are on the crystal's structure and ground state.", "The gap in r²SCAN is typically 20 to 30% too narrow, by our tests."], "caution": "Some of these results are doubtful; see the notes after them.", "structure": {"cell": {"a": 4.106, "c": 5.797}, "sites": [["Mg", "2g", 0, 0.5, 0.2627], ["Se", "1a", 0, 0, 0], ["S", "1c", 0.5, 0.5, 0.5]], "relaxed_in": "r²SCAN", "starting_structure": "a calculated one from the Materials Project"}, "values": {"gap_slope_with_pressure_meV_per_GPa": null, "gap_slope_with_log_volume_eV": null, "least_direct_gap_slope_with_log_volume_eV": null, "hydrostatic_bulk_modulus_GPa": 54.5}, "ground_state": {"method": "r²SCAN", "program": "dft", "energy_above_hull_meV_per_atom": 26, "band_gap_eV": 3.47, "magnetic_order": "none"}, "notes_on_the_results": {"notes": ["With 2% less and more volume (steps of 0.02 in ln V), and the shape and atoms relaxed, the pressure changes by +1.13 and −1.05 GPa, which is a bulk modulus of 54.5 GPa. Each 1% of volume changes a by 0.33% and c by 0.33%.", "The r²SCAN gap changes by +64 meV when squeezed and by −73 meV when stretched. Those make no single slope. The squeezed side alone gives a dE/d ln V of −3.22 eV and the stretched side −3.63, and neither counts as a result.", "The least direct gap changes by +64 meV when squeezed and by −73 meV when stretched. Those make no single slope. The squeezed side alone gives a dE/d ln V of −3.22 eV and the stretched side −3.63, and neither counts as a result."]}, "run_times": {"this_property": ["r²SCAN relaxation in a fixed cell, 5 runs (4 atoms, 392 k-points): from 10 s (2 steps) to 31 s (1 step) on 4 vCPUs, summing to 75 s.", "r²SCAN single point with band energies, 3 runs (4 atoms, 96 k-points, bands at 64 k-points): 6 to 8 s each on 4 vCPUs (AMD EPYC), summing to 21 s.", "Together these used 6.4 vCPU-minutes."]}}